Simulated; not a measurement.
{"formula": "Y2SiO4(CO3)", "space_group": "P-1", "property": "Bader charges", "method": {"name": "r²SCAN, with Bader's analysis of the density", "program": "our DFT code", "known_error": "In our tests on over 100 crystals, our DFT code's and VASP's mean charges of an element differed by 0.01 e in the median, and by about 0.3 e at most, in perchlorates, where our DFT code's match a calculation with all the electrons."}, "notes": ["Sites are numbered by element in the order of the structure's list, and are given only where an element's atoms differ by 0.05 e or more.", "A Bader charge is not an oxidation state: in a salt it's usually smaller, and in an alloy it also counts how the atoms share the space.", "Our own script averages the atoms' charges, and gives any maximum of the density on a bond between two like atoms of a non-metal or metalloid to those atoms.", "The remaining notes are on the crystal's structure and ground state.", "The gap in r²SCAN is typically 20 to 30% too narrow, by our tests."], "values": {"mean_charges_e": {"Y": 2.33, "Si": 3.31, "C": 2.4, "O": -1.48}, "charges_of_unlike_sites_e": {"O1": -1.59, "O2": -1.33, "O3": -1.59, "O4": -1.34, "O5": -1.59, "O6": -1.6, "O7": -1.33}, "mean_basin_volumes_Å3": {"Y": 12.2, "Si": 2.8, "C": 2.7, "O": 13.7}}, "structure": {"cell": {"a": 6.464, "b": 6.579, "c": 6.654, "alpha": 95.63, "beta": 116.35, "gamma": 92.57}, "sites": [["Y", "2i", 0.2438, 0.3316, 0.3113], ["Y", "2i", 0.2489, 0.0857, 0.7983], ["Si", "2i", 0.2365, 0.842, 0.2586], ["C", "2i", 0.3054, 0.5891, 0.7666], ["O", "2i", 0.0204, 0.2482, 0.9377], ["O", "2i", 0.1566, 0.7158, 0.75], ["O", "2i", 0.1679, 0.0161, 0.4115], ["O", "2i", 0.2348, 0.403, 0.6653], ["O", "2i", 0.3725, 0.6678, 0.4071], ["O", "2i", 0.3862, 0.9666, 0.1591], ["O", "2i", 0.4775, 0.3537, 0.122]], "relaxed_in": "r²SCAN", "starting_structure": "a measured one from the Crystallography Open Database"}, "ground_state": {"method": "r²SCAN", "program": "our DFT code", "energy_above_hull_meV_per_atom": 0, "magnetic_order": "none"}, "run_times": {"this_property": ["Our DFT code, r²SCAN single point with Bader charges (22 atoms, 180 k-points): 10 s on 16 vCPUs (AMD EPYC)."]}}